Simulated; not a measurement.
{"formula": "BaYSn2", "space_group": "P4/mmm", "property": "plasma frequency and Fermi velocity", "method": {"name": "r²SCAN", "program": "The DFT code and BoltzTraP2 26.3.1", "known_error": "In our tests on 28 metals, its plasma frequencies missed the measured ones by 13% in the median and were mostly too high, most of all in the magnets Fe and FeSn, at 1.7 and 2.6 times the measured."}, "notes": ["BoltzTraP2 interpolated the bands from 147 irreducible k-points. The sums over the Fermi surface are at 300 K, without spin–orbit coupling. The plasma frequency is Drude's, unscreened. All electrons are taken to have one mean free path λ, which isn't calculated. Correlations that make electrons heavier are left out."], "values": {"plasma_frequency_eV": 3.36, "rms_fermi_velocity_1e5_m_per_s": 5.41, "resistivity_times_mean_free_path_1e-16_ohm_m2": 27.5, "lowest_plasma_frequency_eV": 3.11, "highest_plasma_frequency_eV": 3.49, "resistivity_times_mean_free_path_along_best_axis_1e-16_ohm_m2": 27.3, "resistivity_times_mean_free_path_along_worst_axis_1e-16_ohm_m2": 27.9}, "structure": {"cell": {"a": 4.124, "c": 7.547}, "sites": [["Ba", "1a", 0, 0, 0], ["Y", "1b", 0, 0, 0.5], ["Sn", "2h", 0.5, 0.5, 0.305]], "relaxed_in": "r²SCAN", "starting_structure": "a calculated one from the Alexandria database"}, "ground_state": {"method": "r²SCAN", "program": "dft", "energy_above_hull_meV_per_atom": 108, "magnetic_order": "none"}, "notes_on_the_results": {"notes": ["The plasma frequency is 3.49 eV in the ab plane and 3.11 along c, with a root mean square of 3.36. On their own k-mesh, these sums have 0.47 states per eV and atom at the Fermi level.", "The resistivity times λ is 27.3 × 10⁻¹⁶ Ω m² in the ab plane and 27.9 along c, with a harmonic mean of 27.5."]}, "run_times": {"this_property": ["r²SCAN single point with band energies, 3 runs (4 atoms, 384 k-points): from 7 s (bands at 72 k-points) to 27 s (bands at 320 k-points) on 4 vCPUs, summing to 43 s.", "BoltzTraP2, band interpolation and Boltzmann transport, 2 runs (4 atoms, 6 bands): 6 s (72 irreducible k-points) and 6 s (147 irreducible k-points) on 4 vCPUs (AMD EPYC).", "Together these used 3.7 vCPU-minutes."]}}